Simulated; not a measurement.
{"formula": "YMgAg6", "space_group": "C2/m", "property": "electric field gradients and quadrupole couplings", "method": {"name": "r²SCAN", "program": "dft", "known_error": "In our tests on 74 crystals, 83 quadrupole couplings of various elements lay typically 10% from the measured ones, and within 25% four times in five, though small ones can be far off."}, "notes": ["The gradients are for atoms at rest. Vzz is the tensor's principal value of largest size. A coupling is the size of eQVzz/h, for the isotope's tabulated quadrupole moment Q (Stone, IAEA, INDC(NDS)-0833, 2021). A site's number counts its element's sites in the structure's order."], "caution": "Some of these results are doubtful; see the notes after them.", "structure": {"cell": {"a": 9.3, "b": 4.281, "c": 8.462, "beta": 116.81}, "sites": [["Y", "2a", 0, 0, 0], ["Mg", "2c", 0, 0, 0.5], ["Ag", "4i", 0.2473, 0, 0.8611], ["Ag", "4i", 0.2512, 0, 0.3855], ["Ag", "4i", 0.4936, 0, 0.2565]], "relaxed_in": "r²SCAN", "starting_structure": "a calculated one from the Alexandria database"}, "values": {"sites": {"Y": {"Vzz_1e21_V_per_m2": -3.54, "asymmetry": 0.58}, "Mg": {"Vzz_1e21_V_per_m2": -0.64, "asymmetry": 0.59, "Vzz_axis": "along c", "isotope": "25Mg", "quadrupole_coupling_size_MHz": 3.1, "highest_NQR_line_MHz": 0.879}, "Ag1": {"Vzz_1e21_V_per_m2": -2.2, "asymmetry": 0.34}, "Ag2": {"Vzz_1e21_V_per_m2": 2.07, "asymmetry": 0.19}, "Ag3": {"Vzz_1e21_V_per_m2": -4.03, "asymmetry": 0.28}}}, "ground_state": {"method": "r²SCAN", "program": "dft", "energy_above_hull_meV_per_atom": 36, "magnetic_order": "none"}, "notes_on_the_results": {"notes": ["At Y, Ag1, Ag2 and Ag3, a coarser mesh of k-points may change the gradient by up to a quarter, or by 0.04 × 10²¹ V/m² where it is small."]}, "run_times": {"this_property": ["r²SCAN single point with electric field gradients, 2 runs (8 atoms): 18 s (1,344 k-points) and 40 s (2,880 k-points) on 16 vCPUs (AMD EPYC)."]}}